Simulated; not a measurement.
{"formula": "Ca3Sn2O7", "space_group": "Cmc2_1", "property": "orbital make-up of the electronic states", "method": {"name": "r²SCAN, with Löwdin's projections of the states", "program": "our DFT code", "known_error": "In our tests on 61 crystals, our DFT code and VASP agreed within 0.05 eV on a centre and 1 point on a share nine times in ten, but another choice of orbitals often changes a share by 10 to 60% of itself, and typically moves a centre by 0.1 eV, or by 0.3 for an early metal's d and 0.7 for a metal's p."}, "notes": ["Our DFT code projects the states on free atoms' orbitals, made orthogonal by Löwdin's method, and our own script averages over energy, so counts and shares are approximate.", "A shell's centre is the mean energy of the middle 80% of its filled states, over all its element's atoms, and its marks are the means around their 10% and 90% points. Its count includes its share of the bonds, so a formally empty shell has one too.", "What a shell has below the lowest energy that is counted, as in the 2s bands of N, O and F, is left out, so its count can be short.", "Energies are from the valence-band top, and states are counted down to −12 eV, or −17 for Sn 5s. A shell may have gaps between its marks, so its centre is a mean and needn't be a level. Weight in a distant band can pull a mark far out, and the centre too.", "The shares of the highest filled and the lowest empty state are means over any states that are degenerate with them. Those within 0.3 eV can differ, since a flatter band nearby can outweigh that state.", "The empty d shell of Ca is projected on for the shares, and not for the counts.", "The d shell of Ca is wide enough to take in part of the neighbours' states, so its weight in the filled states can be too high.", "These states are calculated without spin–orbit coupling, which would split Sn 5p.", "The remaining notes are on the crystal's structure and ground state.", "The gap in r²SCAN is typically 20 to 30% too narrow, by our tests."], "caution": "Some of these results are doubtful; see the notes after them.", "structure": {"cell": {"a": 19.661, "b": 5.561, "c": 5.72}, "sites": [["Ca", "4a", 0, 0.2362, 0], ["Ca", "8b", 0.1916, 0.2416, 0.1119], ["Sn", "8b", 0.1003, 0.2512, 0.555], ["O", "4a", 0, 0.3542, 0.5934], ["O", "8b", 0.0783, 0.0521, 0.255], ["O", "8b", 0.1212, 0.4483, 0.8524], ["O", "8b", 0.2003, 0.16, 0.5185]], "relaxed_in": "r²SCAN", "starting_structure": "a calculated one from the Materials Project"}, "values": {"filled_shells": {"Sn 5s": {"electrons_per_atom": 0.7, "centre_eV": -6.1, "lower_mark_eV": -11.4, "upper_mark_eV": -3.8}, "Sn 5p": {"electrons_per_atom": 0.9, "centre_eV": -3.23, "lower_mark_eV": -4.9, "upper_mark_eV": -1.7}, "O 2p": {"electrons_per_atom": 5.2, "centre_eV": -1.37, "lower_mark_eV": -4.0, "upper_mark_eV": -0.2}}, "shares_within_0.3_eV_of_the_valence_band_top_percent": {"O 2p": 94, "Ca 3d": 3, "the rest": 2}, "shares_within_0.3_eV_of_the_conduction_band_bottom_percent": {"Sn 5s": 33, "O 2p": 21, "Sn 5p": 1, "Ca 3d": 1, "the rest": 43}, "shares_of_the_highest_filled_state_percent": {"O 2p": 96, "Ca 3d": 2, "the rest": 2}, "shares_of_the_lowest_empty_state_percent": {"Sn 5s": 31, "O 2p": 19, "Sn 5p": 1, "the rest": 49}}, "ground_state": {"method": "r²SCAN", "program": "our DFT code", "energy_above_hull_meV_per_atom": 25, "magnetic_order": "none"}, "notes_on_the_results": {"notes": ["The rest of the states lies in shells that aren't named, such as most elements' outer s, or in no orbital, as between the atoms. At the conduction-band bottom it is so large that the named shells are a poor description. Most metals' empty p shells aren't projected on, so their neighbours' counts and shares take in part of that weight.", "The remaining notes are on the crystal's structure and ground state.", "Learned potentials relaxed some other structures of this formula and put them higher, and DFT didn't calculate them, so one may still be lower."]}, "run_times": {"this_property": ["Our DFT code, r²SCAN single point with density of states, 2 runs (24 atoms, 5×5×5 k-mesh, 1,210-point k-mesh for the density of states): 93 to 94 s each on 16 vCPUs (AMD EPYC).", "Of these, the runs added for the analysis of the shells (methods run: r²SCAN) used 25 vCPU-minutes.", "Of these, the runs added for the analysis of the band edges (methods run: r²SCAN) used 25 vCPU-minutes.", "A calculation may also rest on runs that weren't added for it."]}}